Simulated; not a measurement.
{"formula": "Hf5Cu3", "space_group": "P4/mmm", "property": "magnetic ground state among collinear orders", "method": {"name": "r²SCAN", "program": "dft", "known_error": "On metals with no moment on V to Ni or in an f shell in our tests, it told rightly whether a magnet has a net moment or is an antiferromagnet in 4 of 7, gave moments to 7 of 18 that have no magnetic order, and made weak magnets' moments several times too large. Its competing phases and elements may have used any of our builds. Put on one zero, their energies agreed within 0.13 meV per atom in nine of ten, but about one magnetic run in fifty ended in another state."}, "notes": ["The moments are spins alone, and a site's is that within a sphere whose radius is about 0.4 of its atom's shortest bond.", "A label such as Hf1 counts that element's sites, in the structure's order.", "The values with spin–orbit coupling rest on a further run, with no atom moved and the spins started along c. All the others leave it out."], "caution": "Some of these results are doubtful; see the notes after them.", "values": {"magnetic_order": "ferromagnetic", "kind_of_order_is_decided_in_this_method": false, "net_moment_μB_per_formula_unit": 0.41, "magnetisation_T": 0.033, "site_moments_μB": {"Hf1": 0.18, "Cu2": 0.03}, "spin_polarisation_at_fermi_level_percent": -4, "with_spin_orbit": {"sizes_of_spin_moments_μB": {"Hf": {"from": 0.0, "to": 0.15}}, "net_spin_moment_μB_per_formula_unit": 0.29}, "without_it_on_the_same_k_points": {"sizes_of_spin_moments_μB": {"Hf": {"from": 0.0, "to": 0.15}}, "net_spin_moment_μB_per_formula_unit": 0.3}, "list_of_orders": [{"order": "spins opposed in all of the Hf1–Hf1 pairs at 14.48 Å", "energy_meV_per_magnetic_atom": 0.0}, {"order": "parallel spins", "energy_meV_per_magnetic_atom": 0}, {"order": "no moments", "energy_meV_per_magnetic_atom": 7.3}]}, "structure": {"cell": {"a": 3.162, "c": 14.477}, "sites": [["Hf", "1a", 0, 0, 0], ["Hf", "2g", 0, 0, 0.2355], ["Hf", "2h", 0.5, 0.5, 0.3799], ["Cu", "1b", 0, 0, 0.5], ["Cu", "2h", 0.5, 0.5, 0.1124]], "relaxed_in": "r²SCAN", "starting_structure": "a calculated one from the Alexandria database"}, "ground_state": {"method": "r²SCAN", "program": "dft", "energy_above_hull_meV_per_atom": 33}, "notes_on_the_results": {"notes": ["By their coarse meshes of k-points, the list's energies can be several meV off.", "The polarisation is averaged over about 0.1 eV, and is negative since it favours the minority spin.", "The magnetic order is undecided, since the lowest states are too close to rank with confidence. One of them has opposed spins and no net moment, and the values are for another. DFT often gives a metal weak moments that the real one lacks, so this one's may not be real.", "This is the lowest state found from seven collinear starts. The list's distances and energies, per magnetic atom, are from rougher runs with fewer k-points, on the structure relaxed from parallel spins. With the full k-points, and relaxed only where that promised a gain, the best other state lies 1.2 meV per magnetic atom higher. The atoms that count as magnetic here are 1/5 of the Hf.", "Its states at the Fermi level have no value with spin–orbit coupling, since the ground state and the further runs with it and without it don't all have the same net moment, which may or may not be the coupling's doing."]}}